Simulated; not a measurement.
{"formula": "Cs3As", "space_group": "P6_3cm", "property": "spin–orbit splittings at the band edges", "method": {"name": "r²SCAN with spin–orbit coupling", "program": "dft", "known_error": "In our tests on 11 semiconductors with no atom heavier than tellurium, r²SCAN's split-off energies were typically 5% under the measured ones (in Carrier and Wei, arXiv:cond-mat/0403409), while its gaps are usually too narrow, and its spin splittings have had only one test against measurement (Sakano et al., arXiv:1205.3005)."}, "notes": ["The bands, and so the gap, were made self-consistent with spin–orbit coupling, with no atom moved.", "Coordinates of k are in the reciprocal axes of the conventional cell."], "caution": "The crystal's structure or ground state is in some doubt; see the notes after the results.", "structure": {"cell": {"a": 10.652, "c": 11.097}, "sites": [["Cs", "2a", 0, 0, 0], ["Cs", "4b", "1/3", "2/3", 0.1554], ["Cs", "6c", 0.29, 0, 0.2556], ["Cs", "6c", 0.3705, 0, 0.926], ["As", "6c", 0.3271, 0, 0.5894]], "relaxed_in": "r²SCAN+rVV10", "starting_structure": "a measured one from the Crystallography Open Database"}, "values": {"r²SCAN_gap_without_the_coupling_eV": 0.45, "r²SCAN_gap_with_the_coupling_eV": 0.43, "valence_top_at": "near k = (0, 0, 0.33)", "conduction_bottom_at": "Γ", "valence_spin_splitting_meV": 0, "conduction_spin_splitting_meV": 0, "conduction_spin_splitting_coefficient_α_eV_Å": "under 0.05"}, "ground_state": {"method": "r²SCAN+rVV10", "program": "dft", "energy_above_hull_meV_per_atom": 0, "magnetic_order": "none"}, "notes_on_the_results": {"notes": ["Without the coupling, neither edge is a threefold level that lies clear of the other bands, so no split-off energy is given.", "Spins at the valence edge: the band's two branches lie within 1 meV of each other. The edge lies 0.094 Å⁻¹ from A, where time reversal makes them meet, and 5.6 meV higher than the band there. That is more than the splitting, so the edge has been moved by something else, and no linear coefficient describes it.", "Spins at the conduction edge: the band's two branches lie within 1 meV of each other. Near Γ they have no splitting that is linear in k, or one with a coefficient under 0.05 eV Å. The fit gives about 0.036, which is too small to be resolved here.", "The remaining notes are on the crystal's structure and ground state.", "In r²SCAN+rVV10, a gap as narrow as this crystal's is often half the real one, or less."]}, "run_times": {"this_property": ["r²SCAN single point (24 atoms, 18 k-points): 66 s on 4 vCPUs (Intel Xeon).", "r²SCAN single point (24 atoms, 4×4×4 k-mesh): 15 s on 16 vCPUs (AMD EPYC).", "r²SCAN single point with band energies, 2 runs (24 atoms, 3×3×3 k-mesh): 20 s (bands at 19 k-points) and 31 s (bands at 40 k-points) on 16 vCPUs (AMD EPYC).", "r²SCAN+SOC single point with band energies (24 atoms, 3×3×3 k-mesh, with a search for the band edges over many further k-points): 2.0 min on 16 vCPUs (AMD EPYC).", "Together these used 54 vCPU-minutes."]}}